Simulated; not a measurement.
{"property": "XPS core-level shifts at a defect", "host": "rock-salt MgO", "formula": "MgO", "space_group": "Fm-3m", "defect": "B on a site of Mg next to B on a site of Mg", "symbol": "B_Mg–B_Mg(+2)", "charge": 2, "series": ["Core-level shifts of B in rock-salt MgO", "Core-level shifts of the host's atoms around a guest on a site of Mg next to B on a site of Mg in rock-salt MgO"], "method": "Every value is calculated by DFT, and not measured, in the plane-wave PAW program VASP 6.6.1. The cell has 160 sites, on a lattice from r²SCAN in our DFT code, with one mean-value k-point, a cutoff of 410 eV and the PAW files B_GW, Mg_GW and O. The start is the lowest state of this charge in an earlier search of many sites, shapes and spins, in r²SCAN and HSE06. Its relaxation is in the meta-GGA r²SCAN, as a closed shell. That state's bonds, charges and core levels are used to choose at most three atoms, within 5.5 Å of the defect. On that structure, r²SCAN, the screened hybrid HSE06 and the GGA PBEsol give each one's binding energy as the difference of two total energies (ΔSCF), without and with a whole core hole. Its electron leaves the cell, the valence electrons relax, and the atoms and the other core electrons are held. The hole has no spin, and there is no spin–orbit coupling. Such an energy holds a constant of the PAW file, so only its shift is given, from a reference in the same supercell. Our own code aligns each cell with the perfect one by its far atoms' core levels, and takes out the potential of a charged defect's images, as Kumagai and Oba's point charges (Phys. Rev. B 89, 195205) in the crystal's calculated static permittivity. Bader charges are from critic2, with the smooth valence density summed in the whole density's basins, so they can differ from all-electron ones. The warm-ups start from neutral atoms' density, which in a charged cell draws a harmless warning from VASP's mixer (BRMIX).", "definitions": "A positive shift is to a higher binding energy. It's that between two peaks of one sample, with one Fermi level, in the limit of few defects. A defect that moves the Fermi level also moves all the peaks together, which isn't counted. A charged defect's own potential is counted, with no screening by free carriers or by a nearby defect of the other sign. The initial-state part is from the Kohn–Sham core level in the ground state, and the screening part is the rest, which is negative where the electrons screen the hole better than at the reference. The final state is the one that an SCF with a closed shell reached, and there are no satellites, widths or intensities. Few atoms lie beside a dilute defect, so a shift doesn't show that its peak could be seen. A small v is a vacancy.", "lab_check": "This method missed its lab check, whose mark was a mean miss of 25%. On 36 shifts of a host's atom with one or two known bonds changed, r²SCAN's mean miss was 0.63 eV, or 56% of the measured shifts' mean size (59% in HSE06 and 52% in PBEsol). Of the 34 that were measured at 0.3 eV or more, it gave 33 the right sign and 1 almost no shift, but it gave the smaller shift of Si–H in silicon the wrong sign. All are lines of O, C, Si, Ge or As, so no metal's line was checked, and none was measured at a lone defect in a bulk crystal. They are of the same bond at a surface, at an interface or in a film, where its strain, screening and charge differ. Our shift was too large in 13 of the 14 where our defect was charged (mostly O–H), and too small in 15 of the 22 where it was neutral. On 6 shifts between two forms of a guest, mostly in heavily doped or implanted samples, r²SCAN's mean miss was 2.55 eV (89%), with every sign right. Most of that miss is from two shifts in SiO₂ between forms of opposite charge, which it made about 2.5 times too large.", "known_error": "In our tests in r²SCAN, a cell about twice as large moved 35 shifts at 16 charged defects by a mean 0.02 eV (1.5% of their mean size) and at most 0.08, and 12 shifts at 6 neutral ones by a mean 0.04 eV (6%) and at most 0.15, at a deep defect in silicon. A cutoff of 600 eV with harder PAW files for the light elements moved 20 shifts by a mean 0.01 eV (0.7%). Like atoms' core levels in the perfect cells differ by up to 0.04 eV, and mostly by under 0.01, so a shift of under 0.1 eV means little. Searching 61 defects again, with three times the random moves, found a lower state at 7 of their 183 stable charges (4%).", "notes": ["In our test on one pair of gas molecules, the frozen core of this PAW file for B made the B 1s shift 7% larger than all-electron ΔSCF's in PySCF.", "In our test on one pair of gas molecules, the frozen core of this PAW file for Mg made the Mg 2p shift 13% larger than all-electron ΔSCF's in PySCF."], "lines": [{"line": "B 1s", "atom": "B1", "which": "the defect's own B", "neighbours_in_r²SCAN": "3 O at 1.38 to 1.41 Å and 3 Mg at 2.40 to 2.43 Å", "Bader_charge_in_r²SCAN_e": 2.33, "against": "the line of B_Mg(+1) in the same crystal", "shift_eV": {"r²SCAN": 0.01, "HSE06": -0.01, "PBEsol": 0.02}, "agreement_between_methods": "The three methods agree that it's within 0.1 eV of zero. They span 0.03 eV.", "parts_in_r²SCAN_eV": {"initial_state": -0.05, "screening": 0.06}, "alignment_and_images_included_in_r²SCAN_eV": 0.28, "reference_sites_in_r²SCAN": [{"neighbours": "3 O at 1.41 Å and 3 Mg at 2.44 Å", "Bader_charge_e": 2.34}]}, {"line": "O 1s", "atom": "O3", "which": "the O whose bonds the defect changes most, or one of several such, which is on or near a site of its own, 1.4 Å from the nearest part of the defect", "neighbours_in_r²SCAN": "1 B at 1.38 Å and 3 Mg at 2.07 to 2.15 Å", "Bader_charge_in_r²SCAN_e": -1.64, "against": "the line of O in the perfect crystal", "shift_eV": {"r²SCAN": 2.23, "HSE06": 2.24, "PBEsol": 2.12}, "agreement_between_methods": "The three methods agree on the sign. They span 0.12 eV, or 5% of their mean size.", "parts_in_r²SCAN_eV": {"initial_state": 1.95, "screening": 0.28}, "alignment_and_images_included_in_r²SCAN_eV": 0.63, "reference_sites_in_r²SCAN": [{"neighbours": "6 Mg at 2.10 Å", "Bader_charge_e": -1.67}]}, {"line": "Mg 2p", "atom": "Mg11", "which": "the Mg whose bonds the defect changes most, or one of several such, which is on or near a site of its own, 2.4 Å from the nearest part of the defect", "neighbours_in_r²SCAN": "6 O at 2.00 to 2.19 Å and 1 B at 2.41 Å", "Bader_charge_in_r²SCAN_e": 1.66, "against": "the line of Mg in the perfect crystal", "shift_eV": {"r²SCAN": 0.93, "HSE06": 0.93, "PBEsol": 0.91}, "agreement_between_methods": "The three methods agree on the sign. They span 0.02 eV, or 2% of their mean size.", "parts_in_r²SCAN_eV": {"initial_state": 0.95, "screening": -0.02}, "alignment_and_images_included_in_r²SCAN_eV": 0.57, "reference_sites_in_r²SCAN": [{"neighbours": "6 O at 2.10 Å", "Bader_charge_e": 1.67}]}], "structure_in_r²SCAN": {"shape": "One B lies 0.95 Å from a 6-fold site of Mg, with 3 O at 1.38 to 1.41 Å and 3 Mg at 2.40 to 2.43 Å. One B lies 0.95 Å from a 6-fold site of Mg, with 3 O at 1.38 to 1.41 Å and 3 Mg at 2.40 to 2.43 Å. Those two atoms are 3.58 Å apart.", "largest_force_eV_per_Å": 0.01, "triplet_above_the_closed_shell_at_this_structure_and_k_point_eV": 5.89, "nearest_and_most_shifted_atoms": {"columns": "atom, x, y and z (Å from the defect's middle), Bader charge (e), and initial-state shift (eV; B 1s, Mg 2p and O 1s) from its own site in the perfect crystal, or for one of the defect's own atoms from its reference", "rows": ["B1 -0.507 1.639 -0.517 +2.33 -0.05", "B2 0.507 -1.639 0.517 +2.33 -0.05", "O3 0.748 1.258 -0.079 -1.64 +1.95", "O4 -0.748 -1.258 0.079 -1.64 +1.95", "O5 0.972 -1.124 1.747 -1.66 +2.41", "O6 -0.972 1.124 -1.747 -1.66 +2.41", "O7 -1.006 2.891 -0.088 -1.66 +2.35", "O8 1.006 -2.891 0.088 -1.67 +2.35", "Mg9 1.167 3.280 0.007 +1.66 +0.79", "Mg10 -1.167 -3.280 -0.007 +1.66 +0.79", "Mg11 -1.067 3.264 -2.212 +1.66 +0.95", "Mg12 1.067 -3.264 2.213 +1.66 +0.95", "Mg13 1.150 0.982 -2.168 +1.67 +0.84", "Mg14 -1.150 -0.982 2.168 +1.67 +0.84", "O15 1.042 3.164 -2.108 -1.66 +0.66", "O16 -1.042 -3.165 2.108 -1.66 +0.66", "Mg17 0.956 1.080 2.041 +1.68 +0.95", "Mg18 -0.956 -1.080 -2.041 +1.68 +0.95"]}, "references": {"B_Mg(+1)": "One B lies 0.91 Å from a 6-fold site of Mg, with 3 O at 1.41 Å and 3 Mg at 2.44 Å."}, "primitive_cell_Å": ["2.1019 -2.1019 0.0000", "-2.1019 0.0000 -2.1019", "2.1019 2.1019 0.0000"], "supercell_matrix": [[1, 4, 5], [-1, -2, 3], [3, -2, -1]], "nearest_image_Å": 12.6}, "run_times": ["r²SCAN relaxation in VASP, with core levels and a triplet's single point, 2 runs (160 atoms): 422 to 546 s each on 16 vCPUs (AMD EPYC, Intel Xeon).", "r²SCAN relaxation of the perfect cell in VASP, with core levels and Bader charges (160 atoms): 262 s on 16 vCPUs (AMD EPYC).", "r²SCAN single point in VASP, and its Bader charges in critic2, 3 runs (160 atoms): 145 to 300 s each on 16 vCPUs (AMD EPYC).", "r²SCAN single points without a core hole and with each, in VASP, from a semilocal warm-up, 4 runs (160 atoms): 244 to 532 s each on 16 vCPUs (AMD EPYC).", "HSE06 single point without a core hole, in VASP, from a semilocal warm-up, 3 runs (160 atoms): 462 to 763 s each on 16 vCPUs (AMD EPYC, Intel Xeon).", "HSE06 single point with a core hole, in VASP, from a semilocal warm-up, 6 runs (160 atoms): 453 to 741 s each on 16 vCPUs (AMD EPYC).", "PBEsol single points without a core hole and with each, in VASP, from a semilocal warm-up, 4 runs (160 atoms): 109 to 240 s each on 16 vCPUs (AMD EPYC, Intel Xeon).", "PBEsol single point without a core hole, in VASP, from a semilocal warm-up (160 atoms): 59 s on 16 vCPUs (AMD EPYC)."]}